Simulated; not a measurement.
{"series": "dissociative adsorption, as the face changes (reaction: AsH₃(g) → AsH₂* + H*; crystal: Si; cover of the other sites: H; site's atoms: Si and Ge)", "what_changes": "the face", "about": "These values are gathered from the members' own records, and the series may have further members that aren't given here. A pair of members is compared in the methods that have both. The methods disagree on it if two put it in opposite orders, each by more than any stated margin, and it's otherwise too close to tell if one is within that margin. Signs are counted likewise. A percentage is null where the mean size is within the margin. Agreement between methods doesn't show that they're right.", "quantities": [{"quantity": "the barrier from the lowest earlier minimum on the surface to the saddle, in eV", "methods_and_checks": [{"for": ["(001)-2×1 with rebonded SB steps, at two neighbouring rebonded atoms at a step's foot (bare Si and bare Ge)"], "about": "Plane-wave PAW DFT on slabs in the DFT code, with no zero-point terms. A learned potential proposed the structures, r²SCAN+rVV10 converged them, and any other method is a single point on those. This sort of step missed our check against measurements. Against 3 measured activation energies of hydrides' and HCl's sticking on Si(001) and Ge(001), with zero-point terms added and the lowest of our mechanisms for each, r²SCAN+rVV10 was off by 0.33 eV on average (98% of their mean size), and too low in each. On the same structures the error was 0.26 eV (77%) in HSE06-D3(BJ), 0.21 eV (62%) in rev-vdW-DF2, 0.19 eV (57%) in RPBE. An apparent activation energy of sticking is only a rough measure of the saddle's energy from the gas. RPBE has no dispersion term, so can put a state that dispersion binds, as it does a large adsorbed molecule, far too high. The methods' agreement is therefore also counted without it."}, {"for": ["(001)-2×1, at the two atoms of one dimer (bare Si and bare Ge)", "(110), at two bonded surface atoms (bare Si and bare Ge)"], "about": "Plane-wave PAW DFT on slabs in the DFT code, with no zero-point terms. A learned potential proposed the structures, r²SCAN+rVV10 converged them, and any other method is a single point on those. This sort of step missed our check against measurements. Against 3 measured activation energies of hydrides' and HCl's sticking on Si(001) and Ge(001), with zero-point terms added and the lowest of our mechanisms for each, r²SCAN+rVV10 was off by 0.33 eV on average (98% of their mean size), and too low in each. On the same structures the error was 0.26 eV (77%) in HSE06-D3(BJ), 0.21 eV (62%) in rev-vdW-DF2, 0.19 eV (57%) in RPBE. An apparent activation energy of sticking is only a rough measure of the saddle's energy from the gas. RPBE has no dispersion term, so can put a state that dispersion binds, as it does a large adsorbed molecule, far too high. The methods' agreement is therefore also counted without it. A value “on a cluster” is a hybrid's on the slab, corrected to the named method on a cluster that is cut from it, and so isn't independent of that hybrid's."}], "members": [{"member": "(001)-2×1 with rebonded SB steps, at two neighbouring rebonded atoms at a step's foot (bare Si and bare Ge)", "note": "Its reaction energy is for the product in which AsH₂ goes to the Ge atom and H to the Si atom, and its other values are for a path on which AsH₂ goes to the Si atom and H to the Ge atom.", "r²SCAN+rVV10": 0.05, "HSE06-D3(BJ)": 0.07, "rev-vdW-DF2": 0.08, "RPBE": 0.11}, {"member": "(001)-2×1, at the two atoms of one dimer (bare Si and bare Ge)", "note": "Its reaction energy is for the product in which AsH₂ goes to the Ge atom and H to the Si atom, and its other values are for a path on which AsH₂ goes to the Si atom and H to the Ge atom.", "r²SCAN+rVV10": 0.57, "CCSD(T) on a cluster": 0.71, "HSE06-D3(BJ)": 0.64, "rev-vdW-DF2": 0.58, "RPBE": 0.58, "ωB97M-V": 0.83}, {"member": "(110), at two bonded surface atoms (bare Si and bare Ge)", "note": "Its reaction energy is for the product in which AsH₂ goes to the Ge atom and H to the Si atom, and its other values are for a path on which AsH₂ goes to the Si atom and H to the Ge atom.", "r²SCAN+rVV10": 0.55, "CCSD(T) on a cluster": 0.73, "HSE06-D3(BJ)": 0.63, "rev-vdW-DF2": 0.55, "RPBE": 0.54, "ωB97M-V on a cluster": 0.84}], "agreement": {"margin": 0.03, "all methods but RPBE and CCSD(T) on a cluster and ωB97M-V on a cluster": {"on_each_member's_sign": {"agree": 3, "disagree": 0}, "on_each_pair's_order": {"agree": 2, "disagree": 0, "too_close_to_tell": 1}}, "all methods": {"on_each_member's_sign": {"agree": 3, "disagree": 0}, "on_each_pair's_order": {"agree": 2, "disagree": 0, "too_close_to_tell": 1}}, "HSE06-D3(BJ) against r²SCAN+rVV10": {"on_each_member's_sign": {"agree": 3, "disagree": 0}, "on_each_pair's_order": {"agree": 2, "disagree": 0, "too_close_to_tell": 1}, "mean_difference": 0.0567, "mean_absolute_difference_as_percent_of_the_mean_size": 14.5, "mean_absolute_difference_in_changes_between_members_as_percent_of_their_mean_size": 11.5}, "rev-vdW-DF2 against r²SCAN+rVV10": {"on_each_member's_sign": {"agree": 3, "disagree": 0}, "on_each_pair's_order": {"agree": 2, "disagree": 0, "too_close_to_tell": 1}, "mean_difference": 0.0133, "mean_absolute_difference_as_percent_of_the_mean_size": 3.4, "mean_absolute_difference_in_changes_between_members_as_percent_of_their_mean_size": 5.8}, "RPBE against r²SCAN+rVV10": {"on_each_member's_sign": {"agree": 3, "disagree": 0}, "on_each_pair's_order": {"agree": 2, "disagree": 0, "too_close_to_tell": 1}, "mean_difference": 0.02, "mean_absolute_difference_as_percent_of_the_mean_size": 6.8, "mean_absolute_difference_in_changes_between_members_as_percent_of_their_mean_size": 13.5}, "CCSD(T) on a cluster against r²SCAN+rVV10": {"on_each_member's_sign": {"agree": 2, "disagree": 0}, "on_each_pair's_order": {"agree": 0, "disagree": 0, "too_close_to_tell": 1}, "mean_difference": 0.16, "mean_absolute_difference_as_percent_of_the_mean_size": 28.6, "mean_absolute_difference_in_changes_between_members_as_percent_of_their_mean_size": null}}}, {"quantity": "the largest rise on the whole way from the reactants to the products, any desorption included, in eV", "methods_and_checks": [{"for": ["(001)-2×1 with rebonded SB steps, at two neighbouring rebonded atoms at a step's foot (bare Si and bare Ge)"], "about": "Plane-wave PAW DFT on slabs in the DFT code, with no zero-point terms. A learned potential proposed the structures, r²SCAN+rVV10 converged them, and any other method is a single point on those. This sort of step missed our check against measurements. Against 3 measured activation energies of hydrides' and HCl's sticking on Si(001) and Ge(001), with zero-point terms added and the lowest of our mechanisms for each, r²SCAN+rVV10 was off by 0.33 eV on average (98% of their mean size), and too low in each. On the same structures the error was 0.26 eV (77%) in HSE06-D3(BJ), 0.21 eV (62%) in rev-vdW-DF2, 0.19 eV (57%) in RPBE. An apparent activation energy of sticking is only a rough measure of the saddle's energy from the gas. RPBE has no dispersion term, so can put a state that dispersion binds, as it does a large adsorbed molecule, far too high. The methods' agreement is therefore also counted without it."}, {"for": ["(001)-2×1, at the two atoms of one dimer (bare Si and bare Ge)", "(110), at two bonded surface atoms (bare Si and bare Ge)"], "about": "Plane-wave PAW DFT on slabs in the DFT code, with no zero-point terms. A learned potential proposed the structures, r²SCAN+rVV10 converged them, and any other method is a single point on those. This sort of step missed our check against measurements. Against 3 measured activation energies of hydrides' and HCl's sticking on Si(001) and Ge(001), with zero-point terms added and the lowest of our mechanisms for each, r²SCAN+rVV10 was off by 0.33 eV on average (98% of their mean size), and too low in each. On the same structures the error was 0.26 eV (77%) in HSE06-D3(BJ), 0.21 eV (62%) in rev-vdW-DF2, 0.19 eV (57%) in RPBE. An apparent activation energy of sticking is only a rough measure of the saddle's energy from the gas. RPBE has no dispersion term, so can put a state that dispersion binds, as it does a large adsorbed molecule, far too high. The methods' agreement is therefore also counted without it. A value “on a cluster” is a hybrid's on the slab, corrected to the named method on a cluster that is cut from it, and so isn't independent of that hybrid's."}], "members": [{"member": "(001)-2×1 with rebonded SB steps, at two neighbouring rebonded atoms at a step's foot (bare Si and bare Ge)", "note": "Its reaction energy is for the product in which AsH₂ goes to the Ge atom and H to the Si atom, and its other values are for a path on which AsH₂ goes to the Si atom and H to the Ge atom.", "r²SCAN+rVV10": 0.05, "HSE06-D3(BJ)": 0.07, "rev-vdW-DF2": 0.08, "RPBE": 0.11}, {"member": "(001)-2×1, at the two atoms of one dimer (bare Si and bare Ge)", "note": "Its reaction energy is for the product in which AsH₂ goes to the Ge atom and H to the Si atom, and its other values are for a path on which AsH₂ goes to the Si atom and H to the Ge atom.", "r²SCAN+rVV10": 0.57, "CCSD(T) on a cluster": 0.71, "HSE06-D3(BJ)": 0.64, "rev-vdW-DF2": 0.58, "RPBE": 0.58, "ωB97M-V": 0.83}, {"member": "(110), at two bonded surface atoms (bare Si and bare Ge)", "note": "Its reaction energy is for the product in which AsH₂ goes to the Ge atom and H to the Si atom, and its other values are for a path on which AsH₂ goes to the Si atom and H to the Ge atom.", "r²SCAN+rVV10": 0.55, "CCSD(T) on a cluster": 0.73, "HSE06-D3(BJ)": 0.63, "rev-vdW-DF2": 0.55, "RPBE": 0.54, "ωB97M-V on a cluster": 0.84}], "agreement": {"margin": 0.03, "all methods but RPBE and CCSD(T) on a cluster and ωB97M-V on a cluster": {"on_each_member's_sign": {"agree": 3, "disagree": 0}, "on_each_pair's_order": {"agree": 2, "disagree": 0, "too_close_to_tell": 1}}, "all methods": {"on_each_member's_sign": {"agree": 3, "disagree": 0}, "on_each_pair's_order": {"agree": 2, "disagree": 0, "too_close_to_tell": 1}}, "HSE06-D3(BJ) against r²SCAN+rVV10": {"on_each_member's_sign": {"agree": 3, "disagree": 0}, "on_each_pair's_order": {"agree": 2, "disagree": 0, "too_close_to_tell": 1}, "mean_difference": 0.0567, "mean_absolute_difference_as_percent_of_the_mean_size": 14.5, "mean_absolute_difference_in_changes_between_members_as_percent_of_their_mean_size": 11.5}, "rev-vdW-DF2 against r²SCAN+rVV10": {"on_each_member's_sign": {"agree": 3, "disagree": 0}, "on_each_pair's_order": {"agree": 2, "disagree": 0, "too_close_to_tell": 1}, "mean_difference": 0.0133, "mean_absolute_difference_as_percent_of_the_mean_size": 3.4, "mean_absolute_difference_in_changes_between_members_as_percent_of_their_mean_size": 5.8}, "RPBE against r²SCAN+rVV10": {"on_each_member's_sign": {"agree": 3, "disagree": 0}, "on_each_pair's_order": {"agree": 2, "disagree": 0, "too_close_to_tell": 1}, "mean_difference": 0.02, "mean_absolute_difference_as_percent_of_the_mean_size": 6.8, "mean_absolute_difference_in_changes_between_members_as_percent_of_their_mean_size": 13.5}, "CCSD(T) on a cluster against r²SCAN+rVV10": {"on_each_member's_sign": {"agree": 2, "disagree": 0}, "on_each_pair's_order": {"agree": 0, "disagree": 0, "too_close_to_tell": 1}, "mean_difference": 0.16, "mean_absolute_difference_as_percent_of_the_mean_size": 28.6, "mean_absolute_difference_in_changes_between_members_as_percent_of_their_mean_size": null}}}, {"quantity": "the saddle's energy from the gas, in eV", "methods_and_checks": [{"for": ["(001)-2×1 with rebonded SB steps, at two neighbouring rebonded atoms at a step's foot (bare Si and bare Ge)"], "about": "Plane-wave PAW DFT on slabs in the DFT code, with no zero-point terms. A learned potential proposed the structures, r²SCAN+rVV10 converged them, and any other method is a single point on those. This sort of step missed our check against measurements. Against 3 measured activation energies of hydrides' and HCl's sticking on Si(001) and Ge(001), with zero-point terms added and the lowest of our mechanisms for each, r²SCAN+rVV10 was off by 0.33 eV on average (98% of their mean size), and too low in each. On the same structures the error was 0.26 eV (77%) in HSE06-D3(BJ), 0.21 eV (62%) in rev-vdW-DF2, 0.19 eV (57%) in RPBE. An apparent activation energy of sticking is only a rough measure of the saddle's energy from the gas. RPBE has no dispersion term, so can put a state that dispersion binds, as it does a large adsorbed molecule, far too high. The methods' agreement is therefore also counted without it."}, {"for": ["(001)-2×1, at the two atoms of one dimer (bare Si and bare Ge)", "(110), at two bonded surface atoms (bare Si and bare Ge)"], "about": "Plane-wave PAW DFT on slabs in the DFT code, with no zero-point terms. A learned potential proposed the structures, r²SCAN+rVV10 converged them, and any other method is a single point on those. This sort of step missed our check against measurements. Against 3 measured activation energies of hydrides' and HCl's sticking on Si(001) and Ge(001), with zero-point terms added and the lowest of our mechanisms for each, r²SCAN+rVV10 was off by 0.33 eV on average (98% of their mean size), and too low in each. On the same structures the error was 0.26 eV (77%) in HSE06-D3(BJ), 0.21 eV (62%) in rev-vdW-DF2, 0.19 eV (57%) in RPBE. An apparent activation energy of sticking is only a rough measure of the saddle's energy from the gas. RPBE has no dispersion term, so can put a state that dispersion binds, as it does a large adsorbed molecule, far too high. The methods' agreement is therefore also counted without it. A value “on a cluster” is a hybrid's on the slab, corrected to the named method on a cluster that is cut from it, and so isn't independent of that hybrid's."}], "members": [{"member": "(001)-2×1 with rebonded SB steps, at two neighbouring rebonded atoms at a step's foot (bare Si and bare Ge)", "note": "Its reaction energy is for the product in which AsH₂ goes to the Ge atom and H to the Si atom, and its other values are for a path on which AsH₂ goes to the Si atom and H to the Ge atom.", "r²SCAN+rVV10": -0.82, "HSE06-D3(BJ)": -1.01, "rev-vdW-DF2": -0.87, "RPBE": -0.44}, {"member": "(001)-2×1, at the two atoms of one dimer (bare Si and bare Ge)", "note": "Its reaction energy is for the product in which AsH₂ goes to the Ge atom and H to the Si atom, and its other values are for a path on which AsH₂ goes to the Si atom and H to the Ge atom.", "r²SCAN+rVV10": -0.32, "CCSD(T) on a cluster": -0.18, "HSE06-D3(BJ)": -0.43, "rev-vdW-DF2": -0.19, "RPBE": 0.22, "ωB97M-V": -0.11}, {"member": "(110), at two bonded surface atoms (bare Si and bare Ge)", "note": "Its reaction energy is for the product in which AsH₂ goes to the Ge atom and H to the Si atom, and its other values are for a path on which AsH₂ goes to the Si atom and H to the Ge atom.", "r²SCAN+rVV10": -0.26, "CCSD(T) on a cluster": -0.1, "HSE06-D3(BJ)": -0.35, "rev-vdW-DF2": -0.09, "RPBE": 0.41, "ωB97M-V on a cluster": -0.03}], "agreement": {"margin": 0.03, "all methods but RPBE and CCSD(T) on a cluster and ωB97M-V on a cluster": {"on_each_member's_sign": {"agree": 3, "disagree": 0}, "on_each_pair's_order": {"agree": 3, "disagree": 0}}, "all methods": {"on_each_member's_sign": {"agree": 1, "disagree": 2}, "on_each_pair's_order": {"agree": 3, "disagree": 0}}, "HSE06-D3(BJ) against r²SCAN+rVV10": {"on_each_member's_sign": {"agree": 3, "disagree": 0}, "on_each_pair's_order": {"agree": 3, "disagree": 0}, "mean_difference": -0.13, "mean_absolute_difference_as_percent_of_the_mean_size": 27.9, "mean_absolute_difference_in_changes_between_members_as_percent_of_their_mean_size": 17.9}, "rev-vdW-DF2 against r²SCAN+rVV10": {"on_each_member's_sign": {"agree": 3, "disagree": 0}, "on_each_pair's_order": {"agree": 3, "disagree": 0}, "mean_difference": 0.0833, "mean_absolute_difference_as_percent_of_the_mean_size": 25.0, "mean_absolute_difference_in_changes_between_members_as_percent_of_their_mean_size": 39.3}, "RPBE against r²SCAN+rVV10": {"on_each_member's_sign": {"agree": 1, "disagree": 2}, "on_each_pair's_order": {"agree": 3, "disagree": 0}, "mean_difference": 0.53, "mean_absolute_difference_as_percent_of_the_mean_size": 113.6, "mean_absolute_difference_in_changes_between_members_as_percent_of_their_mean_size": 51.8}, "CCSD(T) on a cluster against r²SCAN+rVV10": {"on_each_member's_sign": {"agree": 2, "disagree": 0}, "on_each_pair's_order": {"agree": 1, "disagree": 0}, "mean_difference": 0.15, "mean_absolute_difference_as_percent_of_the_mean_size": 51.7, "mean_absolute_difference_in_changes_between_members_as_percent_of_their_mean_size": 33.3}}}, {"quantity": "the adsorption energy, in eV", "methods_and_checks": [{"for": ["(001)-2×1 with rebonded SB steps, at two neighbouring rebonded atoms at a step's foot (bare Si and bare Ge)"], "about": "Plane-wave PAW DFT on slabs in the DFT code, with no zero-point terms. A learned potential proposed the structures, r²SCAN+rVV10 converged them, and any other method is a single point on those. This sort of step missed our check against measurements. Against 3 measured activation energies of hydrides' and HCl's sticking on Si(001) and Ge(001), with zero-point terms added and the lowest of our mechanisms for each, r²SCAN+rVV10 was off by 0.33 eV on average (98% of their mean size), and too low in each. On the same structures the error was 0.26 eV (77%) in HSE06-D3(BJ), 0.21 eV (62%) in rev-vdW-DF2, 0.19 eV (57%) in RPBE. An apparent activation energy of sticking is only a rough measure of the saddle's energy from the gas. RPBE has no dispersion term, so can put a state that dispersion binds, as it does a large adsorbed molecule, far too high. The methods' agreement is therefore also counted without it."}, {"for": ["(001)-2×1, at the two atoms of one dimer (bare Si and bare Ge)", "(110), at two bonded surface atoms (bare Si and bare Ge)"], "about": "Plane-wave PAW DFT on slabs in the DFT code, with no zero-point terms. A learned potential proposed the structures, r²SCAN+rVV10 converged them, and any other method is a single point on those. This sort of step missed our check against measurements. Against 3 measured activation energies of hydrides' and HCl's sticking on Si(001) and Ge(001), with zero-point terms added and the lowest of our mechanisms for each, r²SCAN+rVV10 was off by 0.33 eV on average (98% of their mean size), and too low in each. On the same structures the error was 0.26 eV (77%) in HSE06-D3(BJ), 0.21 eV (62%) in rev-vdW-DF2, 0.19 eV (57%) in RPBE. An apparent activation energy of sticking is only a rough measure of the saddle's energy from the gas. RPBE has no dispersion term, so can put a state that dispersion binds, as it does a large adsorbed molecule, far too high. The methods' agreement is therefore also counted without it. A value “on a cluster” is a hybrid's on the slab, corrected to the named method on a cluster that is cut from it, and so isn't independent of that hybrid's."}], "members": [{"member": "(001)-2×1 with rebonded SB steps, at two neighbouring rebonded atoms at a step's foot (bare Si and bare Ge)", "note": "Its reaction energy is for the product in which AsH₂ goes to the Ge atom and H to the Si atom, and its other values are for a path on which AsH₂ goes to the Si atom and H to the Ge atom.", "r²SCAN+rVV10": -0.87, "HSE06-D3(BJ)": -1.08, "rev-vdW-DF2": -0.95, "RPBE": -0.55}, {"member": "(001)-2×1, at the two atoms of one dimer (bare Si and bare Ge)", "note": "Its reaction energy is for the product in which AsH₂ goes to the Ge atom and H to the Si atom, and its other values are for a path on which AsH₂ goes to the Si atom and H to the Ge atom.", "r²SCAN+rVV10": -0.89, "CCSD(T) on a cluster": -0.88, "HSE06-D3(BJ)": -1.07, "rev-vdW-DF2": -0.77, "RPBE": -0.35, "ωB97M-V": -0.94}, {"member": "(110), at two bonded surface atoms (bare Si and bare Ge)", "note": "Its reaction energy is for the product in which AsH₂ goes to the Ge atom and H to the Si atom, and its other values are for a path on which AsH₂ goes to the Si atom and H to the Ge atom.", "r²SCAN+rVV10": -0.8, "CCSD(T) on a cluster": -0.83, "HSE06-D3(BJ)": -0.98, "rev-vdW-DF2": -0.65, "RPBE": -0.13, "ωB97M-V on a cluster": -0.87}], "agreement": {"margin": 0.03, "all methods but RPBE and CCSD(T) on a cluster and ωB97M-V on a cluster": {"on_each_member's_sign": {"agree": 3, "disagree": 0}, "on_each_pair's_order": {"agree": 2, "disagree": 0, "too_close_to_tell": 1}}, "all methods": {"on_each_member's_sign": {"agree": 3, "disagree": 0}, "on_each_pair's_order": {"agree": 2, "disagree": 0, "too_close_to_tell": 1}}, "HSE06-D3(BJ) against r²SCAN+rVV10": {"on_each_member's_sign": {"agree": 3, "disagree": 0}, "on_each_pair's_order": {"agree": 2, "disagree": 0, "too_close_to_tell": 1}, "mean_difference": -0.19, "mean_absolute_difference_as_percent_of_the_mean_size": 22.3, "mean_absolute_difference_in_changes_between_members_as_percent_of_their_mean_size": 33.3}, "rev-vdW-DF2 against r²SCAN+rVV10": {"on_each_member's_sign": {"agree": 3, "disagree": 0}, "on_each_pair's_order": {"agree": 2, "disagree": 0, "too_close_to_tell": 1}, "mean_difference": 0.0633, "mean_absolute_difference_as_percent_of_the_mean_size": 13.7, "mean_absolute_difference_in_changes_between_members_as_percent_of_their_mean_size": 255.6}, "RPBE against r²SCAN+rVV10": {"on_each_member's_sign": {"agree": 3, "disagree": 0}, "on_each_pair's_order": {"agree": 2, "disagree": 0, "too_close_to_tell": 1}, "mean_difference": 0.51, "mean_absolute_difference_as_percent_of_the_mean_size": 59.8, "mean_absolute_difference_in_changes_between_members_as_percent_of_their_mean_size": 388.9}, "CCSD(T) on a cluster against r²SCAN+rVV10": {"on_each_member's_sign": {"agree": 2, "disagree": 0}, "on_each_pair's_order": {"agree": 1, "disagree": 0}, "mean_difference": -0.01, "mean_absolute_difference_as_percent_of_the_mean_size": 2.4, "mean_absolute_difference_in_changes_between_members_as_percent_of_their_mean_size": 44.4}}}, {"quantity": "the reaction energy, in eV", "methods_and_checks": [{"for": ["(001)-2×1 with rebonded SB steps, at two neighbouring rebonded atoms at a step's foot (bare Si and bare Ge)"], "about": "Plane-wave PAW DFT on slabs in the DFT code, with no zero-point terms. A learned potential proposed the structures, r²SCAN+rVV10 converged them, and any other method is a single point on those. This sort of step missed our check against measurements. Against 3 measured activation energies of hydrides' and HCl's sticking on Si(001) and Ge(001), with zero-point terms added and the lowest of our mechanisms for each, r²SCAN+rVV10 was off by 0.33 eV on average (98% of their mean size), and too low in each. On the same structures the error was 0.26 eV (77%) in HSE06-D3(BJ), 0.21 eV (62%) in rev-vdW-DF2, 0.19 eV (57%) in RPBE. An apparent activation energy of sticking is only a rough measure of the saddle's energy from the gas. RPBE has no dispersion term, so can put a state that dispersion binds, as it does a large adsorbed molecule, far too high. The methods' agreement is therefore also counted without it."}, {"for": ["(001)-2×1, at the two atoms of one dimer (bare Si and bare Ge)", "(110), at two bonded surface atoms (bare Si and bare Ge)"], "about": "Plane-wave PAW DFT on slabs in the DFT code, with no zero-point terms. A learned potential proposed the structures, r²SCAN+rVV10 converged them, and any other method is a single point on those. This sort of step missed our check against measurements. Against 3 measured activation energies of hydrides' and HCl's sticking on Si(001) and Ge(001), with zero-point terms added and the lowest of our mechanisms for each, r²SCAN+rVV10 was off by 0.33 eV on average (98% of their mean size), and too low in each. On the same structures the error was 0.26 eV (77%) in HSE06-D3(BJ), 0.21 eV (62%) in rev-vdW-DF2, 0.19 eV (57%) in RPBE. An apparent activation energy of sticking is only a rough measure of the saddle's energy from the gas. RPBE has no dispersion term, so can put a state that dispersion binds, as it does a large adsorbed molecule, far too high. The methods' agreement is therefore also counted without it. A value “on a cluster” is a hybrid's on the slab, corrected to the named method on a cluster that is cut from it, and so isn't independent of that hybrid's."}], "members": [{"member": "(001)-2×1 with rebonded SB steps, at two neighbouring rebonded atoms at a step's foot (bare Si and bare Ge)", "note": "Its reaction energy is for the product in which AsH₂ goes to the Ge atom and H to the Si atom, and its other values are for a path on which AsH₂ goes to the Si atom and H to the Ge atom.", "r²SCAN+rVV10": -2.5, "HSE06-D3(BJ)": -2.63, "rev-vdW-DF2": -2.42, "RPBE": -2.03}, {"member": "(001)-2×1, at the two atoms of one dimer (bare Si and bare Ge)", "note": "Its reaction energy is for the product in which AsH₂ goes to the Ge atom and H to the Si atom, and its other values are for a path on which AsH₂ goes to the Si atom and H to the Ge atom.", "r²SCAN+rVV10": -2.34, "HSE06-D3(BJ)": -2.43, "rev-vdW-DF2": -2.06, "RPBE": -1.68, "ωB97M-V": -2.44}, {"member": "(110), at two bonded surface atoms (bare Si and bare Ge)", "note": "Its reaction energy is for the product in which AsH₂ goes to the Ge atom and H to the Si atom, and its other values are for a path on which AsH₂ goes to the Si atom and H to the Ge atom.", "r²SCAN+rVV10": -2.3, "HSE06-D3(BJ)": -2.42, "rev-vdW-DF2": -2.02, "RPBE": -1.52}], "agreement": {"margin": 0.03, "all methods but RPBE": {"on_each_member's_sign": {"agree": 3, "disagree": 0}, "on_each_pair's_order": {"agree": 2, "disagree": 0, "too_close_to_tell": 1}}, "all methods": {"on_each_member's_sign": {"agree": 3, "disagree": 0}, "on_each_pair's_order": {"agree": 2, "disagree": 0, "too_close_to_tell": 1}}, "HSE06-D3(BJ) against r²SCAN+rVV10": {"on_each_member's_sign": {"agree": 3, "disagree": 0}, "on_each_pair's_order": {"agree": 2, "disagree": 0, "too_close_to_tell": 1}, "mean_difference": -0.113, "mean_absolute_difference_as_percent_of_the_mean_size": 4.8, "mean_absolute_difference_in_changes_between_members_as_percent_of_their_mean_size": 20.0}, "rev-vdW-DF2 against r²SCAN+rVV10": {"on_each_member's_sign": {"agree": 3, "disagree": 0}, "on_each_pair's_order": {"agree": 3, "disagree": 0}, "mean_difference": 0.213, "mean_absolute_difference_as_percent_of_the_mean_size": 9.0, "mean_absolute_difference_in_changes_between_members_as_percent_of_their_mean_size": 100.0}, "RPBE against r²SCAN+rVV10": {"on_each_member's_sign": {"agree": 3, "disagree": 0}, "on_each_pair's_order": {"agree": 3, "disagree": 0}, "mean_difference": 0.637, "mean_absolute_difference_as_percent_of_the_mean_size": 26.8, "mean_absolute_difference_in_changes_between_members_as_percent_of_their_mean_size": 155.0}}}]}